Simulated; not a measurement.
{"formula": "Fe15Co", "space_group": "Pm-3m", "property": "Raman spectrum", "method": {"name": "harmonic modes at Γ, from force constants by displacements in r²SCAN", "program": "The DFT code, with our own scripts for the modes and their symmetries", "known_error": "In our tests on 8 metals, half of 23 measured Raman lines were met within 2.1%, but three were 13 to 15% off."}, "notes": ["The lines' areas aren't calculated.", "Scattering by magnons is left out.", "The k-points can move a metal's low modes far: in our tests a denser mesh raised one by half in one metal, and made a large imaginary one real in another.", "The remaining notes are on the crystal's structure and ground state.", "r²SCAN puts the magnetic metals Cr, Fe and Co too low in energy beside many of their compounds, so one that has been made can seem unstable, most of all where that element is among its competing phases.", "r²SCAN can give a metal moments that are too large, or that the real one lacks, and can choose the wrong order."], "caution": "Some of these results are doubtful; see the notes after them.", "structure": {"cell": {"a": 5.709}, "sites": [["Fe", "1a", 0, 0, 0], ["Fe", "3c", 0, 0.5, 0.5], ["Fe", "3d", 0.5, 0, 0], ["Fe", "8g", 0.252, 0.252, 0.252], ["Co", "1b", 0.5, 0.5, 0.5]], "relaxed_in": "r²SCAN", "starting_structure": "a calculated one from the Materials Project"}, "values": {"lines_allowed_by_symmetry": 4, "strongest_line_cm-1": null, "strongest_line_percent_of_area": null, "strongest_line_efficiency_1e-9_per_cm_per_sr": null, "total_efficiency_1e-9_per_cm_per_sr": null, "lines": [{"frequency_cm-1": 195, "symmetry": "T2g", "kinetic_energy_and_motion": "Fe 100%"}, {"frequency_cm-1": 243, "symmetry": "T2g", "kinetic_energy_and_motion": "Fe 100%"}, {"frequency_cm-1": 252, "symmetry": "Eg", "kinetic_energy_and_motion": "Fe 100%"}, {"frequency_cm-1": 260, "symmetry": "A1g", "kinetic_energy_and_motion": "Fe 100%"}], "optical_modes_by_where_symmetry_allows_them": {"Raman": "A1g + Eg + 2T2g", "infrared": "7T1u", "neither Raman nor infrared": "A2u + Eu + T1g + 3T2u"}}, "ground_state": {"method": "r²SCAN", "program": "dft", "energy_above_hull_meV_per_atom": 3, "magnetic_order": "ferromagnetic"}, "notes_on_the_results": {"notes": ["In r²SCAN the crystal has no gap, so any laser would be in resonance.", "A separate calculation of its harmonic spectrum, by frozen waves, found no imaginary mode at its own wavevectors."]}, "run_times": {"this_property": ["r²SCAN finite-difference Γ-point phonons with their ground state (16 atoms, 500 k-points, spin-polarised): 11 min on 16 vCPUs (Intel Xeon)."]}}